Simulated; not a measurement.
{"formula": "CaMnP2O7", "space_group": "P-1", "property": "electronic permittivity and Born charges", "method": {"name": "HSE06 perturbation theory, with the ions held, on the structure from r²SCAN+U (U = 1.7 eV on Mn), in its magnetic order", "program": "dft", "known_error": "In our tests of HSE06 on 15 magnetic insulators, beside four in which it gave no value or didn't finish, the electronic permittivity was typically 6% from the measured one, and no crystal's mean error was much over 10%, except in two compounds of Eu, whose values were 20 and 51% too high."}, "notes": ["The indices and the reflectance, at normal incidence, hold well below the gap and above the vibrations, and the polarisability is by Clausius and Mossotti's relation. A single permittivity is a mean over directions, and the single index and the reflectance follow from the mean electronic permittivity. The principal indices are listed lowest first, and the birefringence is their spread.", "Tensors have x along a and y in the plane of a and b, and a Born tensor is that of the atom at its site's listed position, with a row for each direction of the field. An element's sites are numbered in the structure's order.", "The structure's stability wasn't tested in HSE06.", "The remaining notes are on the crystal's structure and ground state.", "In our tests on oxides of divalent Mn or Ni, the gap in r²SCAN with a U was mostly too narrow, by up to 1.8 eV.", "r²SCAN+U can choose the wrong magnetic order, or give one to a crystal that really has none."], "structure": {"cell": {"a": 6.548, "b": 6.644, "c": 6.606, "alpha": 65.94, "beta": 83.15, "gamma": 87.22}, "sites": [["Ca", "2i", 0.1298, 0.3147, 0.2358], ["Mn", "2i", 0.3497, 0.7332, 0.3951], ["P", "2i", 0.1459, 0.2405, 0.7357], ["P", "2i", 0.3675, 0.8183, 0.864], ["O", "2i", 0.0199, 0.8087, 0.3822], ["O", "2i", 0.0672, 0.3573, 0.8821], ["O", "2i", 0.2366, 0.0162, 0.9017], ["O", "2i", 0.2537, 0.7588, 0.7098], ["O", "2i", 0.322, 0.3612, 0.5554], ["O", "2i", 0.3673, 0.6439, 0.1006], ["O", "2i", 0.4192, 0.0862, 0.2425]], "relaxed_in": "r²SCAN+U (U = 1.7 eV on Mn)", "starting_structure": "a measured one from the Crystallography Open Database"}, "values": {"electronic_permittivity": 2.78, "refractive_index": 1.67, "principal_refractive_indices": [1.659, 1.67, 1.674], "birefringence": 0.015, "reflectance_below_the_gap": 0.063, "electronic_polarisability_Å3_per_formula_unit": 11.6, "electronic_permittivity_tensor": [[2.79, -0.01, 0], [-0.01, 2.75, 0.01], [0, 0.01, 2.8]], "born_charges_e": [{"site": "Ca", "mean": 2.51, "tensor": [[2.53, -0.15, 0.06], [-0.02, 2.47, 0.1], [0.01, 0.09, 2.53]]}, {"site": "Mn", "mean": 2.49, "tensor": [[2.52, 0.12, 0.02], [0, 2.43, 0.06], [-0.04, 0.06, 2.53]]}, {"site": "P1", "mean": 3.53, "tensor": [[3.63, -0.05, 0.07], [-0.15, 3.5, -0.29], [-0.14, 0.23, 3.45]]}, {"site": "P2", "mean": 3.53, "tensor": [[3.53, -0.08, -0.16], [0.06, 3.48, 0.17], [0.25, -0.34, 3.59]]}, {"site": "O1", "mean": -1.72, "tensor": [[-2.28, -0.28, -0.39], [-0.22, -1.28, -0.16], [-0.28, -0.23, -1.6]]}, {"site": "O2", "mean": -1.69, "tensor": [[-1.33, 0.31, 0.09], [0.25, -1.97, -0.52], [0.09, -0.56, -1.78]]}, {"site": "O3", "mean": -1.8, "tensor": [[-1.54, 0.85, -0.28], [0.87, -2.5, 0.49], [-0.26, 0.46, -1.36]]}, {"site": "O4", "mean": -1.69, "tensor": [[-1.63, -0.28, -0.24], [-0.46, -1.58, -0.65], [-0.31, -0.48, -1.86]]}, {"site": "O5", "mean": -1.77, "tensor": [[-2.06, -0.15, 0.4], [-0.16, -1.51, 0.39], [0.39, 0.29, -1.75]]}, {"site": "O6", "mean": -1.69, "tensor": [[-1.21, -0.09, -0.03], [-0.09, -1.46, 0.24], [-0.04, 0.19, -2.4]]}, {"site": "O7", "mean": -1.7, "tensor": [[-2.16, -0.19, 0.47], [-0.09, -1.58, 0.18], [0.33, 0.29, -1.36]]}]}, "ground_state": {"method": "r²SCAN+U", "program": "dft", "energy_above_hull_meV_per_atom": 0, "magnetic_order": "antiferromagnetic"}, "run_times": {"this_property": ["HSE06 single point (44 atoms, 8 k-points, spin-polarised): 2.0 min on 16 vCPUs (Intel Xeon).", "HSE06 DFPT permittivity and Born charges with their ground state (44 atoms, 8 k-points, spin-polarised): 23 min on 32 vCPUs (AMD EPYC).", "Together these used 13 vCPU-hours."]}}